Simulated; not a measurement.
{"material": "amorphous Al₀.₅Hf₀.₅O₁.₅N₀.₁₇ on Si", "family": "amorphous insulators on silicon, germanium and other cubic channels", "design": {"channel": "Si", "host": "Hf", "guest": "Al", "share": 0.5, "nitrogen": 0.1}, "what": "one cell of amorphous Al₀.₅Hf₀.₅O₁.₅N₀.₁₇", "formula": "Al21Hf21N7O63", "method": "Quenched from the melt with the learned potential PET-MAD, which also gave the vibrations, and relaxed with its cell in r²SCAN (our DFT code). The gap with vibrations is from one snapshot, so its difference from the gap at rest is noisy. A gap is at Γ. It passes over one filled level for every 20 anions, and up to as many empty ones that are spread over fewer than ten atoms. The optical permittivity is from r²SCAN in VASP.", "check_against_measurements": {"summary": "This method failed its check, against internal photoemission from one group on 12 channels and photoemission from seven groups on silicon. Between channels, a change in the insulator's conduction edge over the channel's valence edge was 0.68 eV off (root mean square), where 0.5 was allowed and predicting no change gives 0.70. A change of insulator was 0.69 eV off for electrons, against 0.64, and 0.87 for holes, against 0.92. Without silica, both were about twice as far off as predicting no change. Against internal photoemission, the conduction edges of insulators other than silica lay 0.5 eV too low on silicon, on average, and 0.5 eV too high on germanium. Barriers for holes were 0.7 eV too high on average, and Al₂O₃'s and HfO₂'s on silicon 0.9 to 2.3 eV too high. Nine of the alloy channels weren't compared, SiGe among them. The channel's gap, which the barrier for electrons subtracts, is unchecked, as are the density, the permittivity and the bonds.", "properties": {}}, "caveats": ["By our own rule, a cell is partly crystallised if its cations' strongest Bragg peak is over half a perfect crystal's. Glassy ones have 0.15 to 0.4 of it, and some lie between.", "The hybrid's gaps of these glasses can miss those of real films by about 2 eV either way. Silica's is 9.9 eV against a measured 8.9 (Afanas'ev and Stesmans, 2000)."], "quench_ps": 13.8, "partly_crystallised": false, "density_g_cm3": 6.31, "optical_permittivity_zz": 3.537, "gap_ev": {"r2scan": 4.226, "hse06": 5.146, "dielectric_dependent_pbe0": 6.172, "dielectric_dependent_pbe0_with_vibrations": 6.07}, "cations": {"Al": {"anions_around": 4.333, "median_bond_angstrom": 1.799}, "Hf": {"anions_around": 6.19, "median_bond_angstrom": 2.121}}, "largest_force_left_ev_angstrom": 0.049, "structure_from_learned_potential": {"lattice_angstrom": [[11.25, 0.0, 0.0], [0.0, 11.25, 0.0], [0.0, 0.0, 11.25]], "sites_fractional": [["O", 0.4726, 0.4256, 0.8499], ["Al", 0.4461, 0.2545, 0.8597], ["Al", 0.9248, 0.5735, 0.1173], ["Al", 0.116, 0.0493, 0.6427], ["Hf", 0.7494, 0.2635, 0.7175], ["O", 0.6362, 0.1878, 0.5666], ["O", 0.9448, 0.7397, 0.1216], ["O", 0.1384, 0.1993, 0.5873], ["Hf", 0.389, 0.7806, 0.9817], ["N", 0.7423, 0.2835, 0.1457], ["O", 0.7926, 0.3525, 0.8776], ["Hf", 0.9102, 0.767, 0.9419], ["Al", 0.5115, 0.4811, 0.7058], ["O", 0.1526, 0.4382, 0.2894], ["O", 0.1483, 0.4266, 0.5772], ["O", 0.5578, 0.7719, 0.4801], ["O", 0.2453, 0.7806, 0.1161], ["O", 0.6925, 0.0802, 0.9927], ["O", 0.2858, 0.8489, 0.8491], ["Al", 0.3262, 0.8749, 0.5203], ["Hf", 0.1623, 0.7697, 0.7494], ["Hf", 0.8531, 0.9358, 0.7209], ["Al", 0.0987, 0.4118, 0.147], ["Al", 0.6577, 0.8375, 0.1564], ["O", 0.3885, 0.2511, 0.7003], ["O", 0.2026, 0.9181, 0.6126], ["Hf", 0.8058, 0.4773, 0.5261], ["O", 0.3168, 0.8988, 0.3653], ["O", 0.4567, 0.9354, 0.6007], ["Al", 0.4013, 0.1779, 0.3571], ["O", 0.7948, 0.1456, 0.3563], ["Hf", 0.0851, 0.559, 0.4098], ["O", 0.8782, 0.3071, 0.5968], ["O", 0.7373, 0.8402, 0.6009], ["O", 0.1596, 0.0821, 0.0803], ["O", 0.6635, 0.7216, 0.2626], ["Hf", 0.565, 0.8052, 0.6714], ["N", 0.892, 0.5293, 0.6862], ["Hf", 0.4638, 0.6113, 0.4845], ["O", 0.0926, 0.7297, 0.9198], ["Hf", 0.4482, 0.4634, 0.0253], ["O", 0.3321, 0.4064, 0.1543], ["Al", 0.0366, 0.3198, 0.6313], ["Hf", 0.3033, 0.23, 0.0936], ["O", 0.0436, 0.3076, 0.7853], ["O", 0.6685, 0.4306, 0.6829], ["O", 0.9703, 0.7777, 0.7284], ["N", 0.3927, 0.4718, 0.5952], ["Hf", 0.8698, 0.3191, 0.2811], ["Al", 0.3182, 0.4576, 0.3086], ["O", 0.7696, 0.095, 0.7604], ["O", 0.5894, 0.5322, 0.0911], ["O", 0.9426, 0.3963, 0.1185], ["O", 0.874, 0.6551, 0.4926], ["O", 0.3432, 0.7234, 0.5689], ["Al", 0.7991, 0.011, 0.2784], ["Hf", 0.3103, 0.0266, 0.8886], ["O", 0.4698, 0.5259, 0.3196], ["O", 0.0091, 0.2138, 0.255], ["O", 0.0872, 0.559, 0.1007], ["O", 0.3333, 0.1143, 0.2342], ["O", 0.2714, 0.5659, 0.423], ["N", 0.4669, 0.0496, 0.8162], ["O", 0.8762, 0.5726, 0.9685], ["Hf", 0.4863, 0.1114, 0.6423], ["O", 0.3735, 0.1379, 0.5041], ["O", 0.5932, 0.221, 0.7995], ["Al", 0.2494, 0.5714, 0.6055], ["Hf", 0.6492, 0.5393, 0.2583], ["Al", 0.8491, 0.0409, 0.9965], ["N", 0.2932, 0.2078, 0.9145], ["O", 0.8473, 0.8707, 0.3358], ["O", 0.34, 0.3201, 0.3848], ["O", 0.0812, 0.9433, 0.2487], ["O", 0.5068, 0.7527, 0.8445], ["O", 0.5443, 0.7994, 0.059], ["Al", 0.9813, 0.8169, 0.2554], ["Hf", 0.7849, 0.5293, 0.8206], ["Al", 0.6697, 0.2172, 0.4174], ["Hf", 0.1005, 0.2032, 0.9047], ["O", 0.1043, 0.6553, 0.5722], ["O", 0.7194, 0.3645, 0.3932], ["O", 0.5517, 0.19, 0.3162], ["O", 0.1472, 0.0594, 0.7999], ["N", 0.9109, 0.9384, 0.8924], ["O", 0.2329, 0.6167, 0.7546], ["O", 0.8225, 0.5352, 0.2329], ["O", 0.7541, 0.8269, 0.0333], ["O", 0.6574, 0.9834, 0.2166], ["O", 0.8905, 0.022, 0.1497], ["Al", 0.1765, 0.6633, 0.0356], ["Al", 0.0353, 0.0828, 0.1782], ["Al", 0.6298, 0.0638, 0.8488], ["Hf", 0.2595, 0.9387, 0.2053], ["O", 0.3283, 0.6071, 0.0012], ["O", 0.5558, 0.6264, 0.6576], ["O", 0.66, 0.9105, 0.8065], ["O", 0.9442, 0.4377, 0.4134], ["N", 0.4844, 0.2667, 0.0387], ["O", 0.1482, 0.3126, 0.0461], ["Al", 0.6437, 0.795, 0.9201], ["Al", 0.8447, 0.3096, 0.0209], ["O", 0.0514, 0.6986, 0.3226], ["O", 0.3661, 0.9594, 0.0469], ["Al", 0.9568, 0.6616, 0.6268], ["Hf", 0.2941, 0.31, 0.5615], ["Hf", 0.6087, 0.1714, 0.132], ["Hf", 0.7314, 0.7553, 0.4374], ["O", 0.7489, 0.7048, 0.8388], ["O", 0.9308, 0.1803, 0.9844], ["O", 0.9676, 0.0151, 0.6224], ["O", 0.6667, 0.5774, 0.4467]]}, "structure_after_r2scan": {"lattice_angstrom": [[11.256, -0.154, 0.07], [-0.154, 11.3, -0.026], [0.07, -0.026, 11.219]], "sites_fractional": [["O", 0.4765, 0.4279, 0.8498], ["Al", 0.449, 0.2607, 0.8621], ["Al", 0.9258, 0.5733, 0.1163], ["Al", 0.1172, 0.0471, 0.6422], ["Hf", 0.75, 0.2623, 0.7171], ["O", 0.6379, 0.1855, 0.5673], ["O", 0.9451, 0.7398, 0.1227], ["O", 0.1389, 0.1976, 0.5881], ["Hf", 0.3884, 0.7832, 0.9805], ["N", 0.744, 0.2802, 0.1458], ["O", 0.7937, 0.3508, 0.8772], ["Hf", 0.9091, 0.7682, 0.9432], ["Al", 0.5131, 0.4824, 0.7035], ["O", 0.1543, 0.4416, 0.2874], ["O", 0.1499, 0.4242, 0.5768], ["O", 0.5573, 0.7705, 0.4786], ["O", 0.2422, 0.7835, 0.1152], ["O", 0.6907, 0.0785, 0.993], ["O", 0.2859, 0.847, 0.848], ["Al", 0.3264, 0.8746, 0.5195], ["Hf", 0.1624, 0.7664, 0.7486], ["Hf", 0.852, 0.9355, 0.7215], ["Al", 0.1, 0.4129, 0.1449], ["Al", 0.656, 0.8369, 0.1574], ["O", 0.3909, 0.2508, 0.7021], ["O", 0.2025, 0.9176, 0.6113], ["Hf", 0.8036, 0.4788, 0.5252], ["O", 0.3152, 0.8969, 0.3641], ["O", 0.4584, 0.938, 0.5925], ["Al", 0.3999, 0.1807, 0.3576], ["O", 0.7941, 0.1442, 0.3567], ["Hf", 0.0873, 0.5621, 0.408], ["O", 0.8815, 0.3082, 0.5983], ["O", 0.7338, 0.8413, 0.6008], ["O", 0.1581, 0.0846, 0.0791], ["O", 0.6635, 0.7217, 0.2622], ["Hf", 0.559, 0.807, 0.6705], ["N", 0.8895, 0.5307, 0.6865], ["Hf", 0.4615, 0.6116, 0.4848], ["O", 0.091, 0.7301, 0.9198], ["Hf", 0.4461, 0.4688, 0.0249], ["O", 0.3344, 0.4075, 0.1554], ["Al", 0.0384, 0.3168, 0.6322], ["Hf", 0.3024, 0.2311, 0.0943], ["O", 0.0493, 0.3062, 0.7859], ["O", 0.6669, 0.4275, 0.6807], ["O", 0.97, 0.7798, 0.7278], ["N", 0.3906, 0.472, 0.5976], ["Hf", 0.8706, 0.3173, 0.2815], ["Al", 0.3181, 0.4573, 0.3099], ["O", 0.7701, 0.0949, 0.7592], ["O", 0.5887, 0.537, 0.0877], ["O", 0.9438, 0.3952, 0.1183], ["O", 0.8709, 0.658, 0.4953], ["O", 0.3455, 0.7263, 0.5741], ["Al", 0.798, 0.0101, 0.2783], ["Hf", 0.3115, 0.0252, 0.8874], ["O", 0.4698, 0.5258, 0.3191], ["O", 0.0106, 0.2157, 0.2549], ["O", 0.0868, 0.5599, 0.1013], ["O", 0.3307, 0.116, 0.2356], ["O", 0.2742, 0.5683, 0.4248], ["N", 0.4681, 0.0368, 0.8112], ["O", 0.8788, 0.572, 0.9672], ["Hf", 0.4863, 0.1126, 0.6423], ["O", 0.3736, 0.1399, 0.5049], ["O", 0.5916, 0.2157, 0.8007], ["Al", 0.2462, 0.5659, 0.6081], ["Hf", 0.6483, 0.5429, 0.2558], ["Al", 0.8475, 0.0408, 0.9967], ["N", 0.2977, 0.2062, 0.9155], ["O", 0.8476, 0.8716, 0.3357], ["O", 0.338, 0.3206, 0.3858], ["O", 0.0802, 0.9454, 0.2497], ["O", 0.506, 0.7499, 0.8448], ["O", 0.5424, 0.8003, 0.0594], ["Al", 0.981, 0.8167, 0.2573], ["Hf", 0.7839, 0.5276, 0.8228], ["Al", 0.6695, 0.214, 0.4174], ["Hf", 0.1028, 0.2015, 0.9042], ["O", 0.104, 0.653, 0.5729], ["O", 0.722, 0.3602, 0.3972], ["O", 0.5512, 0.1896, 0.3165], ["O", 0.1503, 0.0597, 0.7984], ["N", 0.912, 0.9391, 0.8925], ["O", 0.2283, 0.6137, 0.7562], ["O", 0.8205, 0.5348, 0.2297], ["O", 0.7539, 0.8269, 0.0349], ["O", 0.6562, 0.9808, 0.2195], ["O", 0.8902, 0.024, 0.1495], ["Al", 0.1749, 0.6655, 0.0342], ["Al", 0.0358, 0.0837, 0.1801], ["Al", 0.6297, 0.0602, 0.8479], ["Hf", 0.2586, 0.9398, 0.2064], ["O", 0.3269, 0.6098, 0.0022], ["O", 0.557, 0.6273, 0.6556], ["O", 0.6615, 0.9076, 0.8082], ["O", 0.9435, 0.4435, 0.4108], ["N", 0.486, 0.2705, 0.0402], ["O", 0.1512, 0.3146, 0.0436], ["Al", 0.6438, 0.7926, 0.9207], ["Al", 0.8469, 0.3081, 0.0194], ["O", 0.0515, 0.7013, 0.3242], ["O", 0.3661, 0.9617, 0.0463], ["Al", 0.9553, 0.6637, 0.6266], ["Hf", 0.2953, 0.3073, 0.5644], ["Hf", 0.607, 0.172, 0.1312], ["Hf", 0.7312, 0.755, 0.4388], ["O", 0.7481, 0.7016, 0.843], ["O", 0.9306, 0.1806, 0.9818], ["O", 0.9683, 0.0147, 0.6217], ["O", 0.6662, 0.5762, 0.444]]}, "run_times": ["r²SCAN and HSE06 on the channel's crystal in our DFT code (8 atoms): 26 s on 16 vCPUs (Intel Xeon).", "melt, quench and vibrations of the glass with PET-MAD, 6 runs (112 atoms): 1,191 to 1,265 s each on 4 vCPUs (Intel Xeon).", "r²SCAN relaxation of the glass in our DFT code, 6 runs (112 atoms): 150 to 450 s each on 16 vCPUs (AMD EPYC).", "levels of the glass in our DFT code, once with HSE06 and twice with dielectric-dependent PBE0, 6 runs (112 atoms): 351 to 1,227 s each on 16 vCPUs (AMD EPYC, Intel Xeon).", "melt and quench of the insulator on the channel with PET-MAD, 10 runs (226 atoms): 551 to 1,450 s each on 16 vCPUs (AMD EPYC, Intel Xeon).", "r²SCAN relaxation of the stack in our DFT code, 10 runs (226 atoms): 124 to 373 s each on 16 vCPUs (AMD EPYC, Intel Xeon)."]}